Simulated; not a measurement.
{"formula": "BaPtAu11", "space_group": "C2/m", "property": "Bader charges", "method": {"name": "r²SCAN, with Bader's analysis of the density", "program": "our DFT code", "known_error": "In our tests on over 100 crystals, our DFT code's and VASP's mean charges of an element differed by 0.01 e in the median, and by about 0.3 e at most, in perchlorates, where our DFT code's match a calculation with all the electrons."}, "notes": ["Sites are numbered by element in the order of the structure's list, and are given only where an element's atoms differ by 0.05 e or more.", "A Bader charge is not an oxidation state: in a salt it's usually smaller, and in an alloy it also counts how the atoms share the space.", "Our own script averages the atoms' charges, and gives any maximum of the density on a bond between two like atoms of a non-metal or metalloid to those atoms.", "Electrons between the atoms, as in an electride, count as an atom's unless the density has a maximum there.", "The values leave out spin–orbit coupling."], "values": {"mean_charges_e": {"Ba": 1.42, "Pt": -0.22, "Au": -0.11}, "charges_of_unlike_sites_e": {"Au1": -0.09, "Au2": -0.11, "Au3": -0.14, "Au4": -0.09}, "mean_basin_volumes_Å3": {"Ba": 23.2, "Pt": 18.1, "Au": 19.3}}, "structure": {"cell": {"a": 5.713, "b": 13.273, "c": 7.206, "beta": 111.62}, "sites": [["Ba", "2a", 0, 0, 0], ["Pt", "2c", 0, 0, 0.5], ["Au", "2d", 0, 0.5, 0.5], ["Au", "4e", 0.25, 0.25, 0], ["Au", "8j", 0.109, 0.3902, 0.2212], ["Au", "8j", 0.1486, 0.1751, 0.3534]], "relaxed_in": "r²SCAN", "starting_structure": "a calculated one from the Alexandria database"}, "ground_state": {"method": "r²SCAN", "program": "our DFT code", "energy_above_hull_meV_per_atom": 13, "magnetic_order": "none"}, "run_times": {"this_property": ["Our DFT code, r²SCAN single point with Bader charges (13 atoms, 420 k-points): 38 s on 16 vCPUs (Intel Xeon)."]}}